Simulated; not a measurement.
{"formula": "CaCe2Se2F4", "space_group": "I4/mmm", "property": "electric field gradients and quadrupole couplings", "method": {"name": "r²SCAN", "program": "dft", "known_error": "In our tests on 74 crystals, none a known magnet or with a U, 83 quadrupole couplings lay typically 10% from the measured ones, but small ones can be far off, and in four salts with nearly degenerate d orbitals Fe's Mössbauer splittings were mostly 1.6 to 3 times too large."}, "notes": ["The gradients are for atoms at rest. Vzz is the tensor's principal value of largest size. A coupling is the size of eQVzz/h, for the isotope's tabulated quadrupole moment Q (Stone, IAEA, INDC(NDS)-0833, 2021).", "Spin–orbit coupling is left out, which can move the gradients at and beside Ce. In our tests it moved some heavy elements' by next to nothing, and Bi's in Bi₂Se₃ by over half.", "The gradients are those of the magnetic state, whose order, uneven filling of the orbitals or slight distortion can give a site a gradient or an asymmetry that the structure's symmetry forbids. Where it makes a site's atoms differ, the largest is given. An NQR line leaves out the hyperfine field of that order, which would split it.", "The remaining notes are on the crystal's structure and ground state.", "r²SCAN leaves the 4f electron of trivalent Ce at the Fermi level, which can make an insulator a metal. A partly filled 4f shell has several states in r²SCAN, and a calculation can end in one that is up to 0.1 eV per atom above the lowest.", "Beside the open 4f shell of trivalent Ce, Eu or Yb, the gap in r²SCAN usually opens at the 4f levels, and was 4 to 8 times too narrow in our tests on five oxides.", "r²SCAN can choose the wrong magnetic order, or give one to a crystal that really has none."], "caution": "The crystal's structure or ground state is in some doubt; see the notes after the results.", "values": {"sites": {"Ca": {"Vzz_1e21_V_per_m2": 0.63, "asymmetry": 0.11, "Vzz_axis": "along c", "isotope": "43Ca", "quadrupole_coupling_size_MHz": 0.626, "highest_NQR_line_MHz": 0.134}, "Ce": {"Vzz_1e21_V_per_m2": null}, "Se": {"Vzz_1e21_V_per_m2": -3.56, "asymmetry": 0.08}, "F": {"Vzz_1e21_V_per_m2": 1.01, "asymmetry": 0.64}}}, "structure": {"cell": {"a": 4.018, "c": 19.959}, "sites": [["Ca", "2a", 0, 0, 0], ["Ce", "4e", 0, 0, 0.3536], ["Se", "4e", 0, 0, 0.196], ["F", "8g", 0, 0.5, 0.0656]], "relaxed_in": "r²SCAN", "starting_structure": "a calculated one, made by putting other elements into a structure from the Materials Project or the Crystallography Open Database and relaxing it with the learned potential PET-OMat"}, "ground_state": {"method": "r²SCAN", "program": "dft", "energy_above_hull_meV_per_atom": 9, "magnetic_order": "antiferromagnetic", "kind_of_order_is_decided_in_this_method": false}, "notes_on_the_results": {"notes": ["In 10²¹ V/m², Vzz comes out as +6.31 (asymmetry 0.07) at Ce. That isn't given as a value, since the f shell may be partly filled, and this calculation can't be relied on for which of its orbitals are filled.", "The remaining notes are on the crystal's structure and ground state.", "The magnetic order is undecided, since the lowest states are too close to rank with confidence.", "The gap depends on the order: in r²SCAN and on the same k-points, another state, with a net moment of 2.0 μB per formula unit, has a gap that is 0.09 eV narrower."]}, "run_times": {"this_property": ["r²SCAN single point with electric field gradients (9 atoms, 243 k-points, spin-polarised): 6.0 min on 4 vCPUs (Intel Xeon)."]}}